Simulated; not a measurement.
{"formula": "La2Si2O7", "space_group": "P2_1/c", "property": "Seebeck coefficient against doping and temperature", "of": {"carriers": "holes"}, "method": {"name": "Boltzmann equation at a constant relaxation time, on r²SCAN's bands with spin–orbit coupling", "program": "The DFT code and BoltzTraP2 26.3.1", "known_error": "In our only tests with gaps over 1 eV in r²SCAN, on three oxides and TiCoSb, whose gaps reach 2.2 eV, it fell short of all 14 measured coefficients, typically by a third. Our checks add no k-points between the lines that a note describes, so a value can occasionally be off by several times what they show, above all where many bands cross near an edge, as in a supercell."}, "notes": ["Each mass is that of one parabolic band with as many holes and the same conductivity or Seebeck coefficient.", "The values without an axis are for grains of all orientations side by side. In so low a symmetry the axes are the conductivity's principal ones, which are found anew at each doping and temperature.", "While one sign of carrier conducts, the coefficient depends on how the relaxation time changes with energy, and not on its length. The second set of values has scattering in proportion to the density of states, which in doped crystals missed measurements by more, nearly always falling short, and sometimes had the wrong sign.", "Doping only moves the Fermi level in the static crystal's bands, which is crude at 10²¹ per cm³. Phonon drag and polarons are left out, and whether the crystal can be so doped or so heated isn't calculated.", "The remaining notes are on the crystal's structure and ground state.", "The gap in r²SCAN is typically 20 to 30% too narrow, by our tests."], "caution": "Some of these results are doubtful; see the notes after them.", "structure": {"cell": {"a": 5.444, "b": 8.794, "c": 14.23, "beta": 112.09}, "sites": [["La", "4e", 0.0201, 0.189, 0.2673], ["La", "4e", 0.346, 0.1097, 0.5891], ["Si", "4e", 0.2945, 0.7431, 0.028], ["Si", "4e", 0.4113, 0.5094, 0.6795], ["O", "4e", 0.0754, 0.6529, 0.0598], ["O", "4e", 0.2277, 0.7339, 0.9077], ["O", "4e", 0.2462, 0.5856, 0.7417], ["O", "4e", 0.2738, 0.035, 0.7538], ["O", "4e", 0.3345, 0.1683, 0.1734], ["O", "4e", 0.3315, 0.5821, 0.5668], ["O", "4e", 0.4294, 0.1445, 0.4208]], "relaxed_in": "r²SCAN", "starting_structure": "a calculated one from the Materials Project"}, "values": {"net_doping_per_cm3": [1e+18, 1e+19, 1e+20, 1e+21], "seebeck_coefficient_microvolt_per_K": {"300 K": [754, 556, 357, 155], "600 K": [808, 609, 411, 212], "900 K": [850, 652, 453, 256]}, "seebeck_coefficient_with_scattering_by_density_of_states_microvolt_per_K": {"300 K": [737, 539, 340, 143], "600 K": [804, 606, 408, 211], "900 K": [848, 650, 452, 256]}, "seebeck_coefficient_by_axis_microvolt_per_K": {"best conducting": {"300 K": [751, 552, 353, 151], "600 K": [null, null, null, null], "900 K": [null, null, null, null]}, "second": {"300 K": [760, 561, 362, 160], "600 K": [802, 603, 405, 204], "900 K": [833, 635, 436, 237]}, "third": {"300 K": [758, 560, 361, 164], "600 K": [845, 647, 449, 256], "900 K": [907, 708, 510, 314]}}, "conductivity_over_relaxation_time_1e18_per_ohm_m_s": {"300 K": [0.0034, 0.034, 0.34, 2.9], "600 K": [0.0019, 0.019, 0.19, 1.7], "900 K": [0.0014, null, 0.14, null]}, "conductivity_over_relaxation_time_by_axis_1e18_per_ohm_m_s": {"best conducting": {"300 K": [0.006, 0.06, 0.59, 5.1], "600 K": [null, null, null, null], "900 K": [null, null, null, null]}, "second": {"300 K": [0.003, 0.03, 0.29, 2.6], "600 K": [0.0017, 0.017, 0.16, 1.5], "900 K": [0.0011, 0.011, 0.11, 1.0]}, "third": {"300 K": [0.0013, 0.013, 0.13, 1.1], "600 K": [0.00085, 0.0085, 0.084, 0.79], "900 K": [0.00077, 0.0077, 0.077, 0.75]}}, "fermi_level_below_the_valence_band_top_eV": {"300 K": [-0.18, -0.12, -0.06, 0.0], "600 K": [-0.41, -0.3, -0.18, -0.05], "900 K": [-0.66, -0.48, -0.3, -0.12]}, "conductivity_mass_in_electron_masses": {"300 K": [8.2, 8.2, 8.3, 9.6], "600 K": [15, 15, 15, 16], "900 K": [20, null, 21, null]}, "seebeck_mass_in_electron_masses": {"300 K": [7.5, 7.5, 7.4, 6.4], "600 K": [5.7, 5.7, 5.7, 5.3], "900 K": [5.3, 5.3, 5.3, 5.1]}, "highest_power_factor_over_relaxation_time_1e10_W_per_m_K2_s": {"300 K": 7.6, "600 K": 7.7, "900 K": null}, "doping_at_that_power_factor_per_cm3": {"300 K": 7e+20, "600 K": 1e+21, "900 K": null}, "seebeck_coefficient_at_that_power_factor_microvolt_per_K": {"300 K": 193, "600 K": 212, "900 K": null}, "gap_of_these_bands_eV": 5.53}, "ground_state": {"method": "r²SCAN", "program": "dft", "energy_above_hull_meV_per_atom": 5, "magnetic_order": "none"}, "notes_on_the_results": {"notes": ["The holes are so heavy that they may hop rather than move in bands, which the calculation assumes.", "The bands have a gap of 5.53 eV, against a gap of 5.54 eV without spin–orbit coupling. r²SCAN puts empty f bands too low and filled ones too high, so these results would be unreliable if the narrow f bands of La lay near a band edge, which this calculation doesn't tell.", "The sums count the calculated bands' states within 1.2 eV of the band edges, with BoltzTraP2's limit on the Fermi function's argument (fd._FD_XMAX) set to 60. For the second set, our script finds the mean squared velocity at each energy in bins of 0.005 meV, on up to eight randomly shifted k-meshes.", "BoltzTraP2 interpolated the bands from 205 k-points that symmetry leaves distinct, and misses further points near the edges by about 1 meV. The crystal's lattice planes lie up to 13.2 Å apart, so each k-point near a band edge was put on a line of 16 across the zone, at right angles to those planes. As a check, the sums were repeated with lines of half as many, and with a Fourier series that is smoother from one line to the next, each time with other random shifts. That changes the given tables of Seebeck coefficients and conductivities by 5% or less, with a coefficient's size taken as at least 86 μV/K and at most 500. Any that it changes by over 5%, or doesn't give, is null, as is an axis's coefficient wherever its conductivity is. So is any mass or power factor that rests on one, or itself changes by over 10%, or whose best doping isn't settled.", "The highest power factor is sought among the dopings of 10¹⁷ to 10²¹ per cm³ that give the coefficient the carriers' own sign, and leave the Fermi level within 0.5 eV of the gap. At 600 K it is still rising at one of those limits.", "The remaining notes are on the crystal's structure and ground state.", "The crystal lies 5 meV per atom above another structure of this formula, in space group P4_1."]}, "run_times": {"this_property": ["r²SCAN+SOC single point with band energies, 4 runs (44 atoms, 20 k-points): from 58 s (bands at 22 k-points) to 6.3 min (bands at 90 k-points) on 16 vCPUs, summing to 13 min.", "BoltzTraP2, band interpolation and Boltzmann transport, 3 runs (44 atoms, 74 bands): from 90 s (105 irreducible k-points) to 1.9 min (205 irreducible k-points) on 4 vCPUs (Intel Xeon), summing to 5.0 min.", "Together these used 3.8 vCPU-hours."]}}